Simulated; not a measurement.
{"material": "amorphous SiO₂/largely crystalline HfO₂ with an oxide layer of 75% Sr and 25% In", "family": "dipole layers between amorphous silica and largely crystalline hafnia", "design": {"dopant": "Sr", "codopant": "In", "share": 25}, "added_cations_1e14_per_cm2": {"In": 1.81, "Sr": 5.44}, "method": "Learned potentials made this structure. NEP89 quenched the two films, and PET-MAD relaxed them, and then, with every mass set to 25 u, melted the middle of the stack at 5000 K, held it at 3200 K for 4.5 ps, cooled it to 1400 K in 9 ps and then to 100 K, and relaxed it. r²SCAN at 500 eV (PAW, Γ point, dipole correction) then relaxed it for up to 12 steps, towards 0.12 eV/Å. Atoms tagged 0 stayed where the potentials put them, and those tagged 2 moved as one body. The undoped stacks' and crystalline oxides' values were calculated beforehand in the DFT code, with the same PAW files. A threshold shift is the vacuum step of a blank, which is the same stack with a layer of HfO₂, less this stack's.", "check_against_measurements": "This method missed its check: for six elements, differences between mean shifts were 0.32 V off, where 0.25 was allowed and predicting no change gives 0.44. That supports a large change's direction, and not its size. The other quantities are unchecked. No measured shift was compared for In. Measured with Sr alone, in other stacks: the most negative of five caps of unknown dose (Kirsch et al., Applied Physics Letters, 2008), whose shifts were 0.25 to 0.6 V in size (Sivasubramani et al., VLSI Symposium 2007).", "limits": "There is no silicon channel, gate metal or fixed charge, and the layer was put at the interface by hand. The potentials have no explicit long-range electrostatics. PET-MAD's energies favour large dipoles more than r²SCAN's do, so it probably exaggerates differences between layers. The slab's free faces can set its gap. The melt's height is fixed by an assumed volume for each oxide, which the added thickness mostly repeats.", "note": "This is one small glass. Its step scatters from glass to glass by 0.6 to 1.2 V, depending on the layer, so only the mean of many is a prediction. A state's shares are as the DFT code divides it among the atoms, and another division would give other shares.", "zero_of_the_shifts": "The blank only adds HfO₂ to HfO₂, which should shift nothing, yet its vacuum step lies 0.26 ± 0.05 V from that of the stack with no layer, for an unknown cause. So the zero of these shifts is unsure by about that much, and those from the blank were mostly more negative than the measured ones.", "threshold_shift_of_all_cells_V": {"mean": -1.067, "standard_error": 0.08, "cells": 127, "mean_from_the_stack_with_no_layer": -0.805}, "r2SCAN": {"vacuum_step_hafnia_less_silica_eV": -0.978, "slab_gap_eV": 3.793, "highest_filled_state_shares": {"Si": 0.0, "O": 0.95, "Hf": 0.04, "Sr": 0.0, "In": 0.0}, "lowest_empty_state_shares": {"Si": 0.04, "O": 0.58, "Hf": 0.11, "Sr": 0.15, "In": 0.12}, "threshold_shift_V": -1.424, "largest_force_left_eV_per_angstrom": 0.099, "dopants": {"In": {"effective_coordination_number": 5.64, "oxygen_bond_angstrom": 2.193, "share_of_its_oxygens_on_Si": 0.36, "share_of_its_oxygens_on_Hf": 0.73}, "Sr": {"effective_coordination_number": 4.94, "oxygen_bond_angstrom": 2.503, "share_of_its_oxygens_on_Si": 0.56, "share_of_its_oxygens_on_Hf": 0.44}}, "Si_O_Si_bridges": 43, "oxygens_on_one_Si": 10, "O_O_bonds": 0}, "structure_from_the_learned_potentials": {"cell_angstrom": [10.5, 10.5, 29.0], "elements": "Si O O O O O Si Si Si O O Si O O O O Si O Si O O Si Si O O O Si O O Si O O Si Si O Si O Si O O Si Si Si O O O O O Si O O O O O O O O O Si O O O Si O Si O Si O O O Si O Hf Hf Hf O O O O O O O O O O O O Hf Hf Hf O O Hf Hf Hf O Hf Hf O Hf Hf O O O O O Hf O O O Hf Hf O Hf O O O Hf O Hf O O O O O O O O Hf O O O O O O Hf Hf Hf O Hf O O O O O O Sr O In Sr O O Sr O O In O Sr O Sr Sr", "tags": "11100010111010010101100000010100011110001100100101010010101101101001010122221122211221111112112221212121112211112111221221111222221221212221112211111111111111111", "positions_angstrom": [[8.968, 5.774, 13.516], [9.231, 5.345, 9.875], [4.128, 10.181, 9.852], [1.648, 9.165, 5.679], [3.771, 7.743, 5.301], [7.476, 1.032, 5.942], [3.345, 0.063, 14.838], [8.667, 5.42, 8.356], [6.098, 5.352, 11.997], [3.278, 0.963, 13.426], [6.17, 4.026, 10.964], [5.131, 8.196, 6.088], [9.972, 9.26, 12.48], [7.151, 5.95, 8.236], [3.136, 3.356, 7.245], [6.228, 6.674, 11.024], [9.757, 3.975, 6.333], [9.976, 5.917, 12.204], [4.71, 3.02, 7.217], [4.088, 2.629, 11.48], [1.956, 4.279, 9.415], [0.182, 9.459, 6.295], [2.316, 7.725, 5.998], [6.136, 0.165, 7.965], [9.752, 8.157, 5.958], [8.655, 4.036, 7.522], [6.038, 0.501, 6.405], [2.011, 9.449, 11.329], [9.465, 2.635, 5.528], [9.694, 6.623, 10.755], [4.958, 1.707, 6.279], [1.26, 6.576, 5.578], [10.224, 6.617, 6.143], [3.534, 9.033, 10.902], [5.007, 2.707, 14.047], [5.332, 2.749, 10.39], [7.464, 5.373, 12.963], [5.891, 5.716, 7.247], [1.317, 1.88, 8.546], [0.708, 3.971, 7.05], [5.691, 10.468, 9.493], [3.665, 2.558, 13.131], [0.189, 0.71, 8.705], [9.818, 6.382, 7.714], [8.519, 7.706, 10.578], [0.458, 9.828, 7.871], [9.933, 0.17, 5.58], [6.102, 1.272, 10.476], [9.016, 1.282, 6.296], [3.072, 1.16, 16.073], [6.062, 6.858, 6.073], [10.442, 0.044, 10.201], [9.345, 1.273, 7.916], [4.539, 5.926, 8.138], [3.507, 7.622, 9.989], [2.402, 7.455, 7.608], [0.439, 7.664, 10.535], [9.585, 5.311, 5.405], [0.424, 9.247, 11.104], [2.465, 3.571, 13.409], [4.741, 8.423, 7.659], [7.3, 8.702, 12.544], [8.684, 8.828, 13.441], [5.104, 2.772, 8.761], [7.029, 8.05, 11.05], [5.697, 9.625, 5.582], [1.774, 3.389, 8.115], [9.034, 7.351, 14.087], [5.662, 4.224, 6.647], [4.709, 5.509, 12.746], [3.788, 7.325, 8.415], [6.53, 9.234, 10.104], [4.45, 4.538, 23.259], [7.95, 9.79, 23.277], [6.199, 1.873, 22.162], [7.95, 0.758, 21.884], [2.691, 7.432, 19.945], [6.297, 9.931, 19.944], [6.201, 8.496, 23.646], [4.451, 3.285, 21.674], [7.953, 8.54, 21.692], [2.338, 9.334, 14.862], [4.455, 1.863, 18.23], [6.197, 5.685, 23.691], [6.196, 0.439, 23.698], [5.121, 9.684, 17.795], [5.979, 4.624, 16.283], [2.609, 6.032, 18.038], [4.608, 8.554, 19.453], [6.374, 6.144, 17.537], [6.267, 7.488, 16.014], [4.45, 0.757, 21.877], [9.682, 6.077, 18.553], [0.906, 3.52, 19.557], [4.449, 9.792, 23.274], [0.949, 0.759, 21.878], [0.949, 4.539, 23.264], [7.795, 3.628, 19.553], [4.452, 8.537, 21.69], [6.278, 0.846, 18.456], [7.948, 4.537, 23.262], [9.624, 4.629, 19.95], [2.7, 0.442, 23.695], [2.329, 6.348, 16.044], [6.282, 7.389, 19.969], [3.472, 4.094, 17.471], [2.701, 7.128, 22.171], [9.696, 3.246, 23.637], [9.81, 2.078, 20.063], [2.552, 2.114, 19.914], [4.289, 3.519, 19.48], [1.056, 8.765, 19.559], [9.703, 8.498, 23.647], [7.932, 8.706, 19.585], [2.642, 4.702, 19.758], [0.812, 10.119, 17.825], [7.95, 6.013, 21.879], [9.699, 1.876, 22.166], [4.472, 6.904, 18.098], [9.701, 7.129, 22.172], [2.701, 5.686, 23.692], [2.838, 9.886, 19.363], [9.731, 9.866, 19.853], [9.702, 7.38, 20.098], [6.349, 1.335, 16.361], [2.701, 3.246, 23.63], [0.945, 3.286, 21.68], [9.701, 0.441, 23.699], [2.7, 1.875, 22.16], [7.949, 3.286, 21.677], [5.99, 4.615, 19.2], [9.699, 5.686, 23.692], [0.951, 6.01, 21.878], [8.137, 7.371, 18.017], [0.95, 8.536, 21.69], [9.691, 0.814, 18.5], [0.95, 9.793, 23.273], [6.2, 7.128, 22.17], [6.198, 3.244, 23.631], [2.521, 0.948, 18.132], [6.229, 2.21, 20.043], [8.174, 4.865, 17.838], [4.451, 6.011, 21.873], [2.7, 8.498, 23.644], [4.458, 8.856, 12.173], [8.078, 2.174, 18.171], [4.236, 7.358, 14.568], [0.834, 7.382, 18.09], [4.754, 2.852, 16.18], [0.588, 8.306, 15.878], [9.533, 4.782, 14.629], [0.732, 4.846, 17.925], [7.897, 3.332, 15.9], [8.279, 9.829, 14.63], [4.853, 9.901, 14.857], [6.574, 9.55, 16.109], [0.811, 2.146, 17.941], [2.563, 5.139, 11.404], [8.006, 10.113, 17.902], [1.401, 4.146, 15.567], [5.834, 0.268, 12.889]]}, "structure_after_r2SCAN": {"cell_angstrom": [10.5, 10.5, 29.0], "elements": "Si O O O O O Si Si Si O O Si O O O O Si O Si O O Si Si O O O Si O O Si O O Si Si O Si O Si O O Si Si Si O O O O O Si O O O O O O O O O Si O O O Si O Si O Si O O O Si O Hf Hf Hf O O O O O O O O O O O O Hf Hf Hf O O Hf Hf Hf O Hf Hf O Hf Hf O O O O O Hf O O O Hf Hf O Hf O O O Hf O Hf O O O O O O O O Hf O O O O O O Hf Hf Hf O Hf O O O O O O Sr O In Sr O O Sr O O In O Sr O Sr Sr", "tags": "11100010111010010101100000010100011110001100100101010010101101101001010122221122211221111112112221212121112211112111221221111222221221212221112211111111111111111", "positions_angstrom": [[9.121, 5.8, 13.375], [9.263, 5.328, 9.856], [4.162, 10.181, 9.826], [1.648, 9.165, 5.679], [3.771, 7.743, 5.301], [7.476, 1.032, 5.942], [3.487, 0.061, 14.553], [8.667, 5.42, 8.356], [6.247, 5.324, 11.894], [3.441, 0.935, 13.131], [6.348, 3.974, 10.903], [5.131, 8.196, 6.088], [10.088, 9.194, 12.396], [7.151, 5.95, 8.236], [3.136, 3.356, 7.245], [6.354, 6.624, 10.892], [9.757, 3.975, 6.333], [10.127, 6.028, 12.086], [4.71, 3.02, 7.217], [4.112, 2.722, 11.284], [1.928, 4.305, 9.395], [0.182, 9.459, 6.295], [2.316, 7.725, 5.998], [6.136, 0.165, 7.965], [9.752, 8.157, 5.958], [8.655, 4.036, 7.522], [6.038, 0.501, 6.405], [2.091, 9.437, 11.307], [9.465, 2.635, 5.528], [9.798, 6.661, 10.616], [4.958, 1.707, 6.279], [1.26, 6.576, 5.578], [10.224, 6.617, 6.143], [3.611, 9.031, 10.886], [5.176, 2.679, 13.746], [5.433, 2.756, 10.335], [7.63, 5.363, 12.83], [5.891, 5.716, 7.247], [1.317, 1.88, 8.546], [0.708, 3.971, 7.05], [5.72, 10.461, 9.485], [3.781, 2.536, 12.916], [0.189, 0.71, 8.705], [9.818, 6.382, 7.714], [8.615, 7.733, 10.394], [0.458, 9.828, 7.871], [9.933, 0.17, 5.58], [6.164, 1.264, 10.445], [9.016, 1.282, 6.296], [3.2, 1.198, 15.736], [6.062, 6.858, 6.073], [10.494, 0.062, 10.199], [9.345, 1.273, 7.916], [4.539, 5.926, 8.138], [3.542, 7.613, 9.986], [2.402, 7.455, 7.608], [0.534, 7.701, 10.362], [9.585, 5.311, 5.405], [0.522, 9.235, 11.024], [2.592, 3.533, 13.266], [4.741, 8.423, 7.659], [7.407, 8.62, 12.416], [8.772, 8.797, 13.308], [5.104, 2.772, 8.761], [7.125, 8.014, 10.918], [5.697, 9.625, 5.582], [1.774, 3.389, 8.115], [9.13, 7.35, 14.007], [5.662, 4.224, 6.647], [4.856, 5.48, 12.629], [3.788, 7.325, 8.415], [6.584, 9.221, 10.031], [4.616, 4.621, 22.859], [8.116, 9.874, 22.877], [6.366, 1.957, 21.762], [8.116, 0.842, 21.484], [2.851, 7.51, 19.548], [6.464, 10.01, 19.567], [6.367, 8.58, 23.246], [4.617, 3.368, 21.274], [8.12, 8.623, 21.292], [2.483, 9.338, 14.562], [4.612, 1.934, 17.872], [6.364, 5.769, 23.291], [6.362, 0.523, 23.298], [5.242, 9.757, 17.446], [6.127, 4.679, 15.94], [2.756, 6.113, 17.675], [4.747, 8.613, 19.074], [6.537, 6.199, 17.191], [6.436, 7.519, 15.66], [4.616, 0.841, 21.477], [9.835, 6.149, 18.179], [1.064, 3.597, 19.175], [4.615, 9.876, 22.874], [1.115, 0.842, 21.478], [1.116, 4.623, 22.864], [7.966, 3.699, 19.171], [4.618, 8.621, 21.29], [6.432, 0.932, 18.098], [8.114, 4.621, 22.862], [9.783, 4.717, 19.581], [2.866, 0.526, 23.295], [2.441, 6.375, 15.683], [6.442, 7.458, 19.553], [3.592, 4.135, 17.106], [2.867, 7.211, 21.771], [9.862, 3.329, 23.237], [9.969, 2.168, 19.658], [2.707, 2.196, 19.528], [4.444, 3.603, 19.11], [1.206, 8.845, 19.171], [9.869, 8.582, 23.247], [8.093, 8.784, 19.197], [2.804, 4.79, 19.387], [0.975, 10.185, 17.46], [8.116, 6.097, 21.479], [9.865, 1.96, 21.766], [4.618, 6.967, 17.698], [9.867, 7.212, 21.772], [2.868, 5.77, 23.292], [2.993, 9.96, 19.006], [9.885, 9.96, 19.471], [9.867, 7.473, 19.7], [6.493, 1.392, 16.003], [2.867, 3.33, 23.23], [1.111, 3.369, 21.28], [9.867, 0.525, 23.299], [2.866, 1.958, 21.76], [8.115, 3.37, 21.277], [6.143, 4.688, 18.832], [9.866, 5.77, 23.292], [1.117, 6.094, 21.478], [8.3, 7.447, 17.631], [1.116, 8.62, 21.29], [9.851, 0.885, 18.11], [1.116, 9.876, 22.873], [6.366, 7.212, 21.77], [6.365, 3.328, 23.231], [2.681, 1.01, 17.774], [6.398, 2.296, 19.656], [8.329, 4.928, 17.473], [4.617, 6.094, 21.473], [2.866, 8.582, 23.244], [4.591, 8.835, 12.101], [8.235, 2.241, 17.793], [4.375, 7.378, 14.324], [0.997, 7.448, 17.72], [4.91, 2.923, 15.848], [0.737, 8.289, 15.506], [9.732, 4.78, 14.424], [0.887, 4.923, 17.58], [8.042, 3.368, 15.56], [8.358, 9.896, 14.392], [4.986, 9.916, 14.633], [6.716, 9.56, 15.853], [0.972, 2.225, 17.538], [2.687, 5.137, 11.349], [8.155, 10.18, 17.529], [1.531, 4.074, 15.365], [6.094, 0.3, 12.813]]}, "run_times": ["melt and quench of 2 cells with the learned potential PET-MAD, 64 runs (161 atoms): 3,834 to 8,552 s each on 4 vCPUs (AMD EPYC).", "r²SCAN relaxation, 128 runs (161 atoms): 103 to 1,333 s each on 16 vCPUs (AMD EPYC, Intel Xeon).", "HSE06 single point, 4 runs (161 atoms): 414 to 574 s each on 16 vCPUs (AMD EPYC)."]}